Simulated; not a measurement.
{"formula": "CrSe3", "space_group": "P2_1/m", "property": "band gap and magnetic moments under pressure", "method": {"name": "r²SCAN+rVV10, from cells of slightly less and more volume with the shape and atoms relaxed, at 0 K", "program": "dft", "known_error": "In our tests of r²SCAN on nine mostly stiff crystals without moments, the gap's dE/d ln V was on average 1.0 eV from the measured one and its dE/dP 7 meV per GPa, though a soft crystal's error per GPa can be many times that, and those tests say nothing of a magnet's slopes."}, "notes": ["Its molecules, chains or layers are only weakly bound to one another, so the modulus, and any slope per GPa, is rough.", "The remaining notes are on the crystal's structure and ground state.", "r²SCAN+rVV10 can choose the wrong magnetic order, or give one to a crystal that really has none."], "caution": "The crystal's structure or ground state is in some doubt; see the notes after the results.", "values": {"gap_slope_with_pressure_meV_per_GPa": null, "gap_slope_with_log_volume_eV": null, "least_direct_gap_slope_with_log_volume_eV": null, "log_moment_slope_with_log_volume": 0.39, "hydrostatic_bulk_modulus_GPa": 22.6}, "structure": {"cell": {"a": 6.919, "b": 3.477, "c": 7.61, "beta": 96.18}, "sites": [["Cr", "2e", 0.2029, 0.25, 0.1419], ["Se", "2e", 0.5377, 0.25, 0.7392], ["Se", "2e", 0.8369, 0.25, 0.0944], ["Se", "2e", 0.8294, 0.25, 0.6175]], "relaxed_in": "r²SCAN+rVV10", "starting_structure": "a calculated one from the Alexandria database"}, "ground_state": {"method": "r²SCAN+rVV10", "program": "dft", "energy_above_hull_meV_per_atom": 106, "band_gap_eV": 0.05, "magnetic_order": "antiferromagnetic", "kind_of_order_is_decided_in_this_method": false}, "notes_on_the_results": {"notes": ["With 1% less and more volume (steps of 0.01 in ln V), and the shape and atoms relaxed, in the same magnetic order, the pressure changes by +0.24 and −0.22 GPa, which is a bulk modulus of 22.6 GPa. Each 1% of volume changes a by 0.28%, b by 0.11% and c by 0.63%, and the angles too.", "The r²SCAN+rVV10 gap falls under 0.05 eV, which counts as none, when stretched, so no slope is given. From the squeezed cell to the stretched one, the conduction bands begin 0.055, 0.052 and 0.049 eV above the top of the valence bands.", "The integral of the spin density's size, which is 0.89 μB per atom, changes by −0.39% when squeezed and by +0.39% when stretched, so d ln m/d ln V is 0.39.", "The remaining notes are on the crystal's structure and ground state.", "Another structure of this formula, one built by analogy with a form of CrTe₃, in space group P2_1/c, lies 102 meV per atom below the crystal.", "The magnetic order is undecided, since the lowest states are too close to rank with confidence.", "Calculated moments can open a gap as narrow as this crystal's in one that is really a metal, as r²SCAN's do in TaSe₂, though a real gap may also be wider."]}, "run_times": {"this_property": ["r²SCAN+rVV10 relaxation in a fixed cell, 9 runs (16 atoms, 240 k-points, spin-polarised): from 29 s (1 step) to 2.0 min (5 steps) on 16 vCPUs, summing to 12 min.", "r²SCAN+rVV10 single point with band energies, 3 runs (16 atoms, 240 k-points, spin-polarised): from 45 s (bands at 195 k-points) to 2.3 min (bands at 213 k-points) on 16 vCPUs, summing to 4.5 min.", "Together these used 4.4 vCPU-hours."]}}